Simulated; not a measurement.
{"material": "A free film of tetragonal (P4₂/nmc) HfO2 with (100) faces, 8 layers of cations thick, at its crystal's own lattice, with 1 × (HCl taken up) on each face of the cell", "series": ["A free film of tetragonal (P4₂/nmc) HfO2 with (100) faces, 8 layers of cations thick, at its crystal's own lattice, with both faces ended alike. What changes is the ending.", "A free film of HfO2 with faces that come from the fluorite cube's {110}, 8 layers of cations thick, at its crystal's own lattice, with 1 × (HCl taken up) on each face of the cell. What changes is the phase and its face.", "A free film of a compound in the phase tetragonal (P4₂/nmc) with (100) faces, 8 layers of cations thick, at its crystal's own lattice, with 1 × (HCl taken up) on each face of the cell. What changes is the compound.", "A free film of tetragonal (P4₂/nmc) HfO2 with (100) faces, 8 layers of cations thick, at its crystal's own lattice, with n × (HCl taken up) on each face of the cell. What changes is the number n."], "method": "Plane-wave PAW DFT in VASP 6.6.1, with static nuclei and a 600 eV cutoff, on a neutral periodic film of Hf16O32Cl2H2 with 14 Å of vacuum and a dipole correction. It was cut from the crystal's r²SCAN+rVV10 structure (indexed on a cell of 3.565, 3.565 and 5.157 Å at 90.0°, 90.0° and 90.0°), with a face of 5.157 × 7.131 Å at 90.0°. Energies are on a 2×1 k-mesh that is shifted off Γ. Levels are on a 2×2 one with Γ, which can miss a band's edge, and so are HSE06's energies, as differences from r²SCAN+rVV10's. One-shot HSE06 is HSE06's energy and levels on r²SCAN+rVV10's orbitals, without self-consistency. There is no vibrational energy, substrate or electrode. The learned potential PET-MAD, with an electrostatic term of ours, relaxed 423 arrangements of a face on 1 cut of the crystal, with the inside held, and then 48 whole films. It also relaxed 1 start made from the forms that like films take at another thickness or strain, in a smaller cell or in a like compound. With steps from PET-MAD, r²SCAN+rVV10 relaxed 3 structures, and this is the lowest that keeps the phase. The others ended +0.04 and +0.18 eV from it. No larger cell was searched, and no other phase unless this film or a like one fell into it. Every atom was free, with no symmetry. The other functionals' values are single points on that structure and on its crystal's. By our own marks, a film keeps its phase if at most a twentieth of its middle layers' bonds break, as few are new, and as vectors they lie within 0.3 Å of the crystal's on average, and keep 40% of the differences between their lengths. A bond that moves by over 1.2 Å counts as broken.", "known_errors": ["We have no measured energy for this sort of ending.", "The crystals' ionisation energies in HSE06, one-shot or self-consistent, against 9 from photoemission on oxides and GaN: 7% off on average (our mark is 10%), and 3 are too large in size; the changes between them are 71% off (mark 50%), and 24 of 27 go the right way. This missed our marks.", "A search with twice the effort, from another seed, found a lower form, by over 0.02 J/m², in 3 of 34 films with an ending or moved ions that keep their phase. The largest gain was 0.09 J/m², or 8% of their mean surface energy.", "The records give the forms so found, but a film with no such start may have missed as much.", "With hydrogen on the faces, the levels depend on which of several nearly tied arrangements is lowest. In 33 of our first 94 watered films with several forms, those within 0.1 eV of each other differed by over 0.5 eV in the vacuum's step, and by up to 1.9 eV, or 30% of an ionisation energy.", "In PBEsol, Quantum ESPRESSO's energies for each area differ from VASP's by 1.1% on average, in 82 of our bare films.", "On average over the 348 of our bare HfO2 films that had both, one-shot HSE06 differs from self-consistent HSE06 by 0.3% in the energy for each area, +0.05 eV (+0.6%) in the ionisation energy and +0.13 eV (+2.5%) in the gap.", "Another code, our DFT code, with its own PAW files, puts the polar, antipolar and tetragonal crystals' r²SCAN+rVV10 energies over the monoclinic's within 2.1 meV per cation of VASP's, and within 3.5%."], "doubts": ["Some of these results are doubtful; see the notes after them."], "thickness_at_the_crystal's_density_nm": 1.43, "r²SCAN+rVV10_phase": "Of the 96 bonds that its middle has as cut, it has broken 2, and it has made 0 new. As vectors they lie 0.19 Å from the crystal's, and have 95% of the differences between their lengths. The coordination there is 6.6. So it keeps its phase.", "energies": {"about": "The film's energy over that of its crystal and the gases, for the area of its two faces, so it's their mean. The cell takes up 2 HCl, as free molecules at 0 K.", "surface_energy_J_per_m2": {"r²SCAN+rVV10": 0.747, "r²SCAN": 0.557, "PBEsol": 0.509, "LDA": 0.609, "one-shot HSE06": 0.462, "spread_as_percent_of_the_main_value": 38}, "the_compound's_usual_phase": "monoclinic (P2₁/c)", "the_film's_energy_over_that_phase's_crystal_and_the_gases_meV_per_cation": {"r²SCAN+rVV10": 342.1, "r²SCAN": 307.4, "PBEsol": 281.0, "LDA": 289.3, "one-shot HSE06": 288.1}, "its_own_crystal's_part_of_that_meV_per_cation": {"r²SCAN+rVV10": 127.8, "r²SCAN": 147.5, "PBEsol": 134.8, "LDA": 114.6, "one-shot HSE06": 155.5}, "coverage": "2.72 × (HCl taken up) per nm²", "energy_of_the_change_from_the_bare_film_eV": {"for": "each (HCl taken up)", "r²SCAN+rVV10": -2.053, "r²SCAN": -1.808, "PBEsol": -1.654, "LDA": -2.027, "one-shot HSE06": -1.639, "methods_agree_on_the_sign": "yes"}}, "r²SCAN+rVV10_stress": {"about": "The film's stress beyond its crystal's, as the mean of its two faces. It's positive where a face would shrink, and x is along the cell's first axis.", "surface_stress_N_per_m": {"xx": -1.23, "yy": 2.25, "xy": 0.74}}, "levels_eV": {"the_top's_vacuum_over_the_bottom's": {"r²SCAN+rVV10": 0.0, "r²SCAN": 0.0, "PBEsol": 0.0, "LDA": 0.0}, "about_the_edges": "Against the vacuum beside each face. The film's own edges are its last filled and first empty levels, wherever in the film they lie. The crystal's edges are those of the bulk, placed by the mean potential at the middle layers' cations, so they leave out surface states and confinement.", "the_film's_own_edges": {"r²SCAN+rVV10": {"top": {"ionisation_energy": 8.01, "electron_affinity": 3.17}, "bottom": {"ionisation_energy": 8.02, "electron_affinity": 3.17}, "gap": 4.85}, "one-shot HSE06": {"top": {"ionisation_energy": 8.73, "electron_affinity": 2.72}, "bottom": {"ionisation_energy": 8.73, "electron_affinity": 2.72}, "gap": 6.02}}, "the_crystal's_edges": {"r²SCAN+rVV10": {"top": {"ionisation_energy": 8.15, "electron_affinity": 2.98}, "bottom": {"ionisation_energy": 8.15, "electron_affinity": 2.98}, "gap": 5.17}, "one-shot HSE06": {"top": {"ionisation_energy": 8.86, "electron_affinity": 2.52}, "bottom": {"ionisation_energy": 8.86, "electron_affinity": 2.52}, "gap": 6.34}}}, "r²SCAN+rVV10_structure": {"about": "Coordinations are Hoppe's effective ones, with their weighted bond lengths. An anion's charge is Bader's, with its hydrogens'. A face's anions are those down to 1.2 Å under its outer layer of cations.", "space_group_within_0.05_A": "P-1", "its_cut_leaves_two_like_faces": true, "the_crystal": {"coordination": 6.8, "bond_A": 2.143, "bader_charge_e": 2.67, "anions": ["8 O on 4 cations at 2.21 Å, -1.34 e"]}, "layers_of_cations_from_the_top": {"coordination": [5.9, 7.0, 6.5, 6.7, 6.7, 6.5, 7.0, 5.9], "bond_A": [2.122, 2.152, 2.134, 2.142, 2.142, 2.134, 2.152, 2.122], "bader_charge_e": [2.61, 2.67, 2.67, 2.67, 2.67, 2.67, 2.67, 2.61]}, "spacings_between_them_A": [1.448, 2.026, 1.64, 1.918, 1.64, 2.027, 1.448], "their_changes_from_the_crystal's_percent": [-18.8, 13.7, -8.0, 7.6, -8.0, 13.7, -18.8], "each_face's_anions_and_any_foreign_ones_inside": {"top": ["1 Cl on 1 cation at 2.41 Å, -0.68 e", "3 O on 3 cations at 2.09 Å, -1.30 e", "1 OH on 2 cations at 2.20 Å, -0.70 e"], "bottom": ["1 Cl on 1 cation at 2.41 Å, -0.68 e", "3 O on 3 cations at 2.09 Å, -1.30 e", "1 OH on 2 cations at 2.20 Å, -0.70 e"]}, "cell_A": [[5.157, 0.0, 0.0], [0.0, 7.131, 0.0], [0.0, 0.0, 31.0]], "fractional_positions": {"Cl": "0.9731 0.7908 0.7735; 0.5252 0.9570 0.2265", "H": "0.6795 0.0258 0.7335; 0.8207 0.7220 0.2665", "O": "0.7280 0.0792 0.7060; 0.3055 0.4849 0.7053; 0.8268 0.4895 0.7006; 0.2381 0.9926 0.6958; 0.8276 0.7730 0.6495; 0.3340 0.7297 0.6436; 0.3366 0.2609 0.6418; 0.8322 0.2414 0.6405; 0.2256 0.9972 0.5901; 0.7054 0.5180 0.5893; 0.7222 0.9897 0.5857; 0.1959 0.4970 0.5800; 0.3012 0.7556 0.5303; 0.8019 0.2549 0.5290; 0.8007 0.7442 0.5281; 0.3057 0.2419 0.5278; 0.1941 0.5062 0.4723; 0.6992 0.0038 0.4719; 0.6980 0.4932 0.4711; 0.1987 0.9924 0.4698; 0.3040 0.2510 0.4200; 0.7775 0.7583 0.4143; 0.7946 0.2300 0.4108; 0.2741 0.7510 0.4100; 0.6674 0.5065 0.3595; 0.1630 0.4872 0.3583; 0.1655 0.0183 0.3564; 0.6719 0.9751 0.3506; 0.2615 0.7554 0.3043; 0.6727 0.2585 0.2994; 0.1941 0.2633 0.2947; 0.7715 0.6690 0.2940", "Hf": "0.0814 0.7193 0.6997; 0.0677 0.2521 0.6922; 0.5703 0.4965 0.6523; 0.5279 0.9956 0.6462; 0.0104 0.7486 0.5855; 0.0240 0.2439 0.5822; 0.5032 0.5014 0.5319; 0.5106 0.9968 0.5300; 0.9892 0.7512 0.4700; 0.9967 0.2467 0.4682; 0.4758 0.5043 0.4179; 0.4895 0.9995 0.4145; 0.9718 0.7525 0.3539; 0.9293 0.2516 0.3478; 0.4319 0.4959 0.3079; 0.4181 0.0287 0.3004"}}, "notes_on_the_results": {"doubts": ["The bare film leaves this phase, so the energy of the change from it includes that, and is only rough. "]}, "run_times": ["a crystal's r²SCAN+rVV10 relaxation in VASP, with steps from PET-MAD, 6 runs (12 atoms): 264 to 519 s each on 8 vCPUs (AMD EPYC).", "a search of the faces with the learned potential PET-MAD, 5 runs (48 to 52 atoms): 226 to 568 s each on 16 vCPUs (AMD EPYC, Intel Xeon).", "a film's r²SCAN+rVV10 relaxation in VASP, with steps from PET-MAD, 10 runs (48 to 52 atoms): 354 to 2,227 s each on 16 vCPUs (AMD EPYC, Intel Xeon).", "relaxations with the learned potential PET-MAD, 4 runs (48 to 52 atoms): 39 to 108 s each on 8 vCPUs (AMD EPYC, Intel Xeon).", "a film's single points in VASP, in r²SCAN+rVV10, r²SCAN, PBEsol and the LDA, with Bader's charges by critic2, 2 runs (48 to 52 atoms): 603 to 1,104 s each on 16 vCPUs (AMD EPYC, Intel Xeon).", "a film's one-shot HSE06 single point in VASP, after one in r²SCAN+rVV10, 2 runs (48 to 52 atoms): 631 to 879 s each on 16 vCPUs (AMD EPYC, Intel Xeon).", "a crystal's single points in VASP, in r²SCAN+rVV10, r²SCAN, PBEsol and the LDA, with Bader's charges by critic2, 2 runs (12 atoms): 150 to 288 s each on 8 vCPUs (AMD EPYC).", "a crystal's one-shot HSE06 single point in VASP, after one in r²SCAN+rVV10, 3 runs (12 atoms): 135 to 212 s each on 8 vCPUs (AMD EPYC).", "a crystal's r²SCAN+rVV10 relaxation in VASP, with steps from PET-MAD, 3 runs (12 to 24 atoms): 415 to 482 s each on 16 vCPUs (AMD EPYC).", "a crystal's single points in VASP, in r²SCAN+rVV10, r²SCAN, PBEsol and the LDA, with Bader's charges by critic2 (12 atoms): 176 s on 16 vCPUs (AMD EPYC).", "a film's HSE06 single point in VASP, after one in r²SCAN+rVV10 (48 atoms): 2,950 s on 32 vCPUs (AMD EPYC).", "a crystal's HSE06 single point in VASP, after one in r²SCAN+rVV10 (12 atoms): 969 s on 32 vCPUs (AMD EPYC).", "a molecule's r²SCAN+rVV10 relaxation in VASP, and its single points in the other functionals (2 atoms): 239 s on 16 vCPUs (AMD EPYC)."]}